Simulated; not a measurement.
{"material": "amorphous Zr₇₉Hf₂₁ oxide", "nominal_atomic_percent": {"Hf": 7.0, "O": 66.67, "Zr": 26.33}, "how_its_cells_were_made": "The learned potential PET-MAD-S 1.6 cooled 6 melts of about 100 atoms (starting temperature 3700 to 4100 K) at 80 to 91 K/ps, with its pressure corrected to DFT's, to 45% of their starting temperature, and then to 300 K in a few ps. VASP, in r²SCAN+rVV10 without spin, then relaxed each glass's atoms and volume at 0 K. Springs kept the hot anions from pairing. So fast a quench leaves more disorder than a real glass has, and the composition may really crystallise or unmix.", "cell": "Number 1 of 6. One cell's values scatter about the glass's.", "atoms_in_the_cell": {"Hf": 7, "O": 66, "Zr": 26}, "structure": {"method": "A learned potential's quench, last relaxed in r²SCAN+rVV10 by our DFT code.", "cubic_cell_side_angstrom": 10.572, "positions_angstrom": {"Hf": [[4.98, 0.05, 9.09], [7.5, 5.7, 8.48], [3.99, 10.1, 5.67], [7.34, 7.54, 3.27], [5.45, 4.41, 1.73], [9.49, 6.29, 6.0], [10.3, 2.32, 1.02]], "O": [[4.89, 9.42, 7.41], [3.64, 2.41, 6.81], [0.72, 0.43, 0.53], [4.36, 9.5, 3.84], [3.24, 8.01, 5.78], [3.66, 3.36, 1.7], [2.99, 1.07, 4.76], [8.49, 2.33, 8.14], [0.81, 9.95, 4.47], [9.55, 9.24, 9.83], [10.46, 8.99, 2.01], [9.26, 6.7, 2.89], [8.81, 1.27, 0.19], [2.04, 3.56, 4.54], [5.61, 7.24, 4.68], [9.17, 4.87, 7.64], [3.66, 3.74, 9.5], [1.21, 2.88, 10.31], [0.89, 6.72, 6.81], [7.12, 10.55, 9.16], [8.09, 1.71, 4.69], [3.36, 5.64, 7.65], [8.98, 3.33, 2.52], [6.99, 0.26, 1.67], [5.1, 1.49, 0.01], [7.89, 9.38, 3.72], [10.48, 4.82, 5.13], [1.62, 8.3, 9.44], [7.8, 6.1, 5.01], [6.24, 3.36, 6.11], [2.98, 0.5, 9.33], [6.88, 3.16, 1.08], [10.2, 6.65, 0.47], [2.32, 6.06, 1.21], [5.78, 1.79, 8.16], [1.26, 3.69, 7.12], [8.23, 10.34, 6.5], [10.51, 9.3, 7.61], [2.22, 10.28, 6.87], [6.07, 3.58, 3.62], [1.11, 2.25, 2.56], [5.53, 0.83, 5.68], [2.28, 8.51, 2.56], [9.37, 3.83, 10.43], [4.32, 5.46, 3.16], [4.12, 4.56, 5.58], [5.35, 7.98, 2.18], [10.57, 1.67, 5.34], [4.15, 7.34, 9.33], [5.12, 9.38, 0.06], [3.15, 0.47, 1.64], [0.55, 1.46, 8.16], [1.98, 6.29, 4.0], [6.63, 7.75, 8.64], [6.48, 4.03, 9.0], [7.64, 6.05, 10.4], [5.94, 5.75, 7.1], [9.81, 8.19, 5.31], [7.65, 8.24, 1.24], [6.96, 5.69, 2.36], [8.93, 7.25, 7.86], [1.04, 5.37, 9.2], [0.36, 4.78, 2.31], [5.32, 1.36, 3.13], [9.56, 0.73, 2.7], [4.93, 5.72, 0.36]], "Zr": [[0.66, 7.1, 2.21], [1.04, 10.27, 9.16], [2.32, 4.51, 2.69], [5.01, 10.25, 1.99], [1.1, 8.66, 6.09], [3.08, 2.03, 0.19], [9.3, 10.36, 4.67], [7.17, 2.18, 9.81], [10.42, 3.15, 4.02], [10.45, 3.45, 8.63], [5.96, 5.2, 4.89], [4.68, 7.36, 7.46], [2.07, 5.15, 5.96], [3.0, 5.68, 9.84], [4.56, 2.41, 4.8], [3.8, 7.48, 3.59], [0.1, 7.14, 9.12], [8.3, 9.23, 8.21], [8.82, 9.89, 1.14], [1.72, 1.74, 6.43], [4.8, 3.83, 7.71], [1.36, 10.42, 2.5], [5.95, 7.48, 0.19], [7.31, 1.91, 2.79], [8.83, 5.28, 1.38], [7.28, 1.65, 6.64]]}}, "density": {"method": "The volume that VASP's r²SCAN+rVV10 gave after the learned potential's quench.", "known_error": "It was 4% from the measured density (root mean square) in 45 oxide glasses and dense films.", "g_per_cm3": 6.57}, "thermal_conductivity": {"method": "Calculated by the harmonic theory of Allen and Feldman, in r²SCAN+rVV10 without spin, by our plane-wave PAW DFT code. That relaxed the cell's atoms again at its volume, to 0.003 eV/Å, and found its force constants by perturbation theory, at 500 eV and Γ. They were interpolated to 4×4×4 wavevectors, with the long-ranged forces of the Born charges. A mode's diffusivity sums its couplings to the others by the heat flux, and we gave that sum's delta function a Gaussian's standard deviation of 1.2 meV, which is four spacings of the lower half of the modes. The modes have Bose–Einstein statistics, and the structure is frozen at every temperature. Anharmonicity, the long free paths of sound waves, any electrons' heat and a film's interfaces are left out.", "known_error": "It usually reads low, and it failed its check on films. For about 55 bulk oxide glasses at room temperature, it gave a median 0.8 of the measured value, and 0.65 to 1.1 for eight in ten. About a quarter of those were measured as diffusivities, which we multiplied by our own heat capacities. For 19 oxide and nitride films the median was 0.8 too, but that range was 0.5 to 1.6, and it predicted the changes between one laboratory's films no better than assuming none. In–Zn and In–Ga–Zn oxides read 0.45 to 0.75, and no oxide of Hf or Zr could be checked. Other temperatures are nearly unchecked, and the cold values can be much lower still, as Si₃N₄'s was at 100 K.", "cautions": ["Some of these results are doubtful; see the notes after them."], "at_300_k_w_per_m_k": 1.05, "along_x_y_and_z_at_300_k_w_per_m_k": [1.09, 1.04, 1.01], "by_temperature_w_per_m_k": {"100 K": 0.5, "150 K": 0.713, "200 K": 0.866, "250 K": 0.973, "300 K": 1.05, "400 K": 1.14, "500 K": 1.19, "600 K": 1.22}, "notes_on_the_results": {"cautions": ["In this cell, some interpolated modes away from Γ are imaginary, and are left out."]}}, "dielectric_response": {"method": "Perturbation theory in r²SCAN+rVV10 by our DFT code, on a shifted 2×2×2 mesh, with the ions' part from the harmonic modes at Γ. One soft mode can dominate that part in a cell.", "known_error": "These weren't themselves checked against measurements. In 356 oxide cells both constants were a median 2% above those of a method in VASP, whose static constant erred by about 25% against measured oxides. That one was 1.6 to 1.8 times too high for five of nine films with much La or Zr, and only 0.4 to 0.6 of the four highest measured constants, those of Nb₂O₅, SrTa₂O₆, LaLuO₃ and a bismuth borate.", "electronic_dielectric_constant": 4.86, "static_dielectric_constant": 28.4, "mean_born_charges_e": {"Hf": 5.07, "O": -2.6, "Zr": 5.25}}, "run_times": ["r²SCAN+rVV10 relaxation, perturbation theory with a field and Allen–Feldman sums in our DFT code (99 atoms): 559 s on 16 vCPUs (AMD EPYC)."]}